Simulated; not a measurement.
{"series": "Re on C's site in 4H-SiC, at each charge, as a scatterer of heat", "what_changes": "the charge", "about": "These values are gathered from the members' own records, and the series may have further members that aren't given here. A pair of members is compared in the methods that have both. The methods disagree on it if two put it in opposite orders, each by more than any stated margin, and it's otherwise too close to tell if one is within that margin. Signs are counted likewise. A percentage is null where the mean size is within the margin. Agreement between methods doesn't show that they're right.", "quantities": [{"quantity": "the thermal resistivity that 1e20 defects per cm³ add at 300 K, in m K/kW", "methods_and_checks": ["Each value is from VASP's force constants in that method, our T-matrix for one defect, and phono3py's Boltzmann equation, with our own sum over the three lowest branches. HSE06 and PBEsol take part of their force constants from r²SCAN, so the three aren't independent. Scattering by free carriers is left out, and for dopants that give them the measured added resistivity is typically four times r²SCAN's. For other impurities r²SCAN's is typically off by a factor of 1.6, either way. Both missed our pass mark of 1.5. Defects nearly always lower the conductivity, so the tally of signs says little here."], "members": [{"member": "a charge of +3", "note": "It's at 2a (0, 0, 0.1874). In r²SCAN the guest has moved 1.0 Å off the site of the C that it replaces, so it isn't a plain substitution.", "r²SCAN": 8.93, "HSE06": 8.71, "PBEsol": 9.6}, {"member": "a charge of +1", "note": "It's at 2a (0, 0, 0.1874). In r²SCAN the guest has moved 0.9 Å off the site of the C that it replaces, so it isn't a plain substitution.", "r²SCAN": 7.71, "HSE06": 7.64, "PBEsol": 8.24}], "agreement": {"all methods": {"on_each_member's_sign": {"agree": 2, "disagree": 0}, "on_each_pair's_order": {"agree": 1, "disagree": 0}}, "HSE06 against r²SCAN": {"on_each_member's_sign": {"agree": 2, "disagree": 0}, "on_each_pair's_order": {"agree": 1, "disagree": 0}, "mean_difference": -0.145, "mean_absolute_difference_as_percent_of_the_mean_size": 1.7, "mean_absolute_difference_in_changes_between_members_as_percent_of_their_mean_size": 12.3}, "PBEsol against r²SCAN": {"on_each_member's_sign": {"agree": 2, "disagree": 0}, "on_each_pair's_order": {"agree": 1, "disagree": 0}, "mean_difference": 0.6, "mean_absolute_difference_as_percent_of_the_mean_size": 7.2, "mean_absolute_difference_in_changes_between_members_as_percent_of_their_mean_size": 11.5}}}, {"quantity": "the fall in the conductivity, as a mean over directions, at 300 K with 1e20 defects per cm³, in per cent", "methods_and_checks": ["Each value is from VASP's force constants in that method, our T-matrix for one defect, and phono3py's Boltzmann equation, with our own sum over the three lowest branches. HSE06 and PBEsol take part of their force constants from r²SCAN, so the three aren't independent. Scattering by free carriers is left out, and for dopants that give them the measured added resistivity is typically four times r²SCAN's. For other impurities r²SCAN's is typically off by a factor of 1.6, either way. Both missed our pass mark of 1.5. Defects nearly always lower the conductivity, so the tally of signs says little here."], "members": [{"member": "a charge of +3", "note": "It's at 2a (0, 0, 0.1874). In r²SCAN the guest has moved 1.0 Å off the site of the C that it replaces, so it isn't a plain substitution.", "r²SCAN": 78.6, "HSE06": 79.8, "PBEsol": 79.9}, {"member": "a charge of +1", "note": "It's at 2a (0, 0, 0.1874). In r²SCAN the guest has moved 0.9 Å off the site of the C that it replaces, so it isn't a plain substitution.", "r²SCAN": 76.1, "HSE06": 77.6, "PBEsol": 77.4}], "agreement": {"margin": 1.0, "all methods": {"on_each_member's_sign": {"agree": 2, "disagree": 0}, "on_each_pair's_order": {"agree": 1, "disagree": 0}}, "HSE06 against r²SCAN": {"on_each_member's_sign": {"agree": 2, "disagree": 0}, "on_each_pair's_order": {"agree": 1, "disagree": 0}, "mean_difference": 1.35, "mean_absolute_difference_as_percent_of_the_mean_size": 1.7, "mean_absolute_difference_in_changes_between_members_as_percent_of_their_mean_size": 12.0}, "PBEsol against r²SCAN": {"on_each_member's_sign": {"agree": 2, "disagree": 0}, "on_each_pair's_order": {"agree": 1, "disagree": 0}, "mean_difference": 1.3, "mean_absolute_difference_as_percent_of_the_mean_size": 1.7, "mean_absolute_difference_in_changes_between_members_as_percent_of_their_mean_size": 0.0}}}, {"quantity": "the guest's mean stiffness against being moved alone, as a change in per cent from that of the atom that it replaces", "methods_and_checks": ["Each value is from VASP's force constants in that method, our T-matrix for one defect, and phono3py's Boltzmann equation, with our own sum over the three lowest branches. HSE06 and PBEsol take part of their force constants from r²SCAN, so the three aren't independent. Scattering by free carriers is left out, and for dopants that give them the measured added resistivity is typically four times r²SCAN's. For other impurities r²SCAN's is typically off by a factor of 1.6, either way. Both missed our pass mark of 1.5."], "members": [{"member": "a charge of +3", "note": "It's at 2a (0, 0, 0.1874). In r²SCAN the guest has moved 1.0 Å off the site of the C that it replaces, so it isn't a plain substitution.", "r²SCAN": 5.0, "HSE06": 5.0, "PBEsol": 6.0}, {"member": "a charge of +1", "note": "It's at 2a (0, 0, 0.1874). In r²SCAN the guest has moved 0.9 Å off the site of the C that it replaces, so it isn't a plain substitution.", "r²SCAN": 12.0, "HSE06": 12.0, "PBEsol": 14.0}], "agreement": {"margin": 2.0, "all methods": {"on_each_member's_sign": {"agree": 2, "disagree": 0}, "on_each_pair's_order": {"agree": 1, "disagree": 0}}, "HSE06 against r²SCAN": {"on_each_member's_sign": {"agree": 2, "disagree": 0}, "on_each_pair's_order": {"agree": 1, "disagree": 0}, "mean_difference": 0.0, "mean_absolute_difference_as_percent_of_the_mean_size": 0.0, "mean_absolute_difference_in_changes_between_members_as_percent_of_their_mean_size": 0.0}, "PBEsol against r²SCAN": {"on_each_member's_sign": {"agree": 2, "disagree": 0}, "on_each_pair's_order": {"agree": 1, "disagree": 0}, "mean_difference": 1.5, "mean_absolute_difference_as_percent_of_the_mean_size": 17.6, "mean_absolute_difference_in_changes_between_members_as_percent_of_their_mean_size": 14.3}}}]}